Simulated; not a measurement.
{"formula": "Y6Zn2Sn", "space_group": "Immm", "property": "magnetic ground state among collinear orders", "method": {"name": "r²SCAN", "program": "dft", "known_error": "On metals with no moment on V to Ni or in an f shell in our tests, it told rightly whether a magnet has a net moment or is an antiferromagnet in 4 of 7, gave moments to 7 of 18 that have no magnetic order, and made weak magnets' moments several times too large. Its competing phases and elements may have used any of our builds. Put on one zero, their energies agreed within 0.13 meV per atom in nine of ten, but about one magnetic run in fifty ended in another state."}, "notes": ["The values leave out spin–orbit coupling."], "values": {"magnetic_order": "none", "kind_of_order_is_decided_in_this_method": true, "net_moment_μB_per_formula_unit": 0.0}, "structure": {"cell": {"a": 9.752, "b": 9.416, "c": 10.838}, "sites": [["Y", "8l", 0, 0.1943, 0.1804], ["Y", "8m", 0.3003, 0, 0.2284], ["Y", "8n", 0.3116, 0.2884, 0], ["Zn", "4e", 0.1463, 0, 0], ["Zn", "4i", 0, 0, 0.3844], ["Sn", "2b", 0, 0.5, 0.5], ["Sn", "2d", 0.5, 0, 0.5]], "relaxed_in": "r²SCAN", "starting_structure": "a calculated one from the Alexandria database"}, "ground_state": {"method": "r²SCAN", "program": "dft", "energy_above_hull_meV_per_atom": 57}, "notes_on_the_results": {"notes": ["No lower state came from starting with parallel or opposed spins."]}}